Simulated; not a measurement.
{"formula": "Y2NiSi", "space_group": "Amm2", "property": "Bader charges", "method": {"name": "r²SCAN, with Bader's analysis of the density", "program": "our DFT code", "known_error": "In our tests on over 100 crystals, our DFT code's and VASP's mean charges of an element differed by 0.01 e in the median, and by about 0.3 e at most, in perchlorates, where our DFT code's match a calculation with all the electrons."}, "notes": ["A Bader charge is not an oxidation state: in a salt it's usually smaller, and in an alloy it also counts how the atoms share the space.", "Our own script averages the atoms' charges, and gives any maximum of the density on a bond between two like atoms of a non-metal or metalloid to those atoms.", "Electrons between the atoms, as in an electride, count as an atom's unless the density has a maximum there."], "values": {"mean_charges_e": {"Y": 1.57, "Ni": -1.49, "Si": -1.65}, "mean_basin_volumes_Å3": {"Y": 17.0, "Ni": 24.5, "Si": 27.1}}, "structure": {"cell": {"a": 4.041, "b": 3.984, "c": 10.626}, "sites": [["Y", "2a", 0, 0, 0], ["Y", "2b", 0.5, 0, 0.2781], ["Ni", "2a", 0, 0, 0.7031], ["Si", "2b", 0.5, 0, 0.5722]], "relaxed_in": "r²SCAN", "starting_structure": "a calculated one from the Alexandria database"}, "ground_state": {"method": "r²SCAN", "program": "our DFT code", "energy_above_hull_meV_per_atom": 44, "magnetic_order": "none"}, "notes_on_the_results": {"notes": ["The remaining notes are on the crystal's structure and ground state.", "Another structure of this formula, one from Alexandria in space group P2_1/m, lies 11 meV per atom below the crystal."]}, "run_times": {"this_property": ["Our DFT code, r²SCAN single point with Bader charges (4 atoms, 2,646 k-points): 59 s on 4 vCPUs (Intel Xeon)."]}}